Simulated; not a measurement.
{"film": "amorphous SiBCN with 8% H", "guest": "Sb", "method": "Plane-wave PAW DFT in our DFT code, at Γ, in fixed periodic cells with one added atom of the guest. Many starts were proposed by a learned potential, and r²SCAN found every structure here, with a cutoff of 330 eV, coarse grids and a held total spin. Energies are single points at those structures, with a free spin and the program's search for lower electronic states, in r²SCAN, r²SCAN+rVV10 and PBEsol at 570 eV, and in HSE06 and DD-PBE0 at 510 eV. (The cutoffs are smooth, and the program's warnings quote their upper ends, 10% higher.) Another method may prefer another site, spin or path than r²SCAN's. DD-PBE0 is PBE0 with 1/ε∞ of exact exchange, here 0.27. A full shell with a wide gap was tested for a magnetic state only in r²SCAN. There is no spin–orbit coupling, and no thermal or zero-point term. A cell's highest filled and lowest empty Kohn–Sham levels are given where they lie at the guest, shifted for its images, which can put them outside the gap.", "cells": "The film is modelled by 5 periodic cells, with no surface, which were chosen from 12 for a low energy and a wide gap. Each was built from chosen groups, with no dangling bond, by Wooten, Winer and Weaire's bond switching on our own rough springs, at a chosen 2.3 g/cm³, so its chemistry is assumed, and a deposited film has more defects. The learned potential PET-MAD-S 1.6 then relaxed each, with or without a brief anneal, and kept whichever of 20 or more local disturbances lowered it, and r²SCAN+rVV10 relaxed it to zero stress. This record uses 3 of them. Once relaxed, the first has a threefold Si, a twofold B and two threefold C, and the second a twofold N.", "check_against_measurements": "We found no measured energy of solution or charge level to check these against. Ten ions' bonds in silica, two silicate glasses and As₂Se₃ were a mean of 3.7% from those in X-ray absorption, and mostly too long, which missed our mark of 3%. The measured ions have compensating charges nearby, which these lack, and six are in a glass of another composition.", "known_errors": "Cells scatter by a median 0.14 eV, and in 10 trials another seed's first search moved the stablest energy by a mean of 0.15 eV (each about 6% of a typical one), and at worst by 0.65 eV. In cells four times as large, 9 energies at charge +1 moved by a mean of 0.02 eV (about 1%), 16 at +2 by 0.10 eV (2%), and 10 at higher charges by 0.25 eV (5%), and at worst by 0.53 eV. About a tenth of charged sites have a potential that is centred away from the guest, and can be further off. VASP's r²SCAN, at the same structures, differed from 21 energies of solution by a mean of 0.04 eV (1.5%). A search twice as hard found a site over 0.1 eV lower for 16 of 81 charges, and ended that much higher for 3. Real films have rarer and deeper sites, and other defects, than a few small cells do, and their density may differ.", "film_alone": {"atoms_in_a_cell": {"Si": 28, "B": 24, "N": 54, "C": 8, "H": 10}, "density_g_per_cm3": 2.4, "r²SCAN_permittivity_at_Γ_as_a_median_of_three_cells": {"static": 6.78, "optical": 3.76}, "gap_at_Γ_eV": {"r²SCAN": 2.57, "r²SCAN+rVV10": 2.55, "PBEsol": 2.1, "HSE06": 3.32, "DD-PBE0": 4.23}, "flaws_summed_over_these_cells": {"Si with 3 bonds": 1, "Si with 5 bonds": 1, "B with 2 bonds": 1, "N with 4 bonds": 4, "C with 3 bonds": 2, "N with 2 bonds": 1, "B with 4 bonds": 2}}, "definitions": "An energy of solution is that of moving one atom from its own crystal (rhombohedral Sb, relaxed in each semilocal method on a dense mesh), or from the vacuum, to the lowest site found in a cell. Any electrons go to or from the middle of that method's gap. A real contact sets another Fermi level, and each eV higher adds the charge × 1 eV, so a negative energy needn't mean that the metal dissolves. A charge is the whole cell's, and needn't be the guest's oxidation state. Its images are corrected by Kumagai and Oba's scheme. Charges from −1 to +4 were tried. A learned potential relaxed over 100 starts in a cell, in its voids and its bonds, and at each charge r²SCAN relaxed the lowest few and some others. In cell 2 r²SCAN also started from low sites found there for Bi. In cell 3 r²SCAN also started from low sites found there for Bi. In cell 1 r²SCAN also started from low sites found there for Cd. The guest replaces no atom, so a slow reaction with the film could end lower. A charge has values only if r²SCAN leaves no loose electron, hole or spin in the film in at least half of the cells, though the film's own bonds may take up or give a pair of electrons. A level under 0 or over the gap lies in a band. Two of the film's atoms count as bonded up to 0.33 Å over their covalent radii's sum, unless both are Si, Ge, B or P and they share two or more N, O or C neighbours. A bond is listed as broken or made only if their distance also changes by over 0.5 Å, and a metal's contacts with metals, Si or Ge aren't listed.", "stablest_charge_at_mid-gap": {"r²SCAN": "0", "r²SCAN+rVV10": "0", "PBEsol": "+1", "HSE06": "+1", "DD-PBE0": "+1"}, "its_mean_energy_of_solution_eV": {"from_its_crystal": {"r²SCAN": 1.03, "r²SCAN+rVV10": 0.87}, "from_the_free_atom": {"r²SCAN": -1.51, "r²SCAN+rVV10": -1.92}}, "references'_moments_μB": {"the_free_atom": 3.0}, "mean_charge_levels_over_the_valence_edge_eV": {"r²SCAN": {"+4/+3": -1.48, "+3/+1": 0.26, "0/−1": 1.65}, "r²SCAN+rVV10": {"+4/+3": -1.48, "+3/+1": 0.25, "+1/0": 1.14, "0/−1": 1.65}, "PBEsol": {"+4/+3": -1.6, "+3/+1": 0.27, "+1/−1": 1.33}, "HSE06": {"+4/+3": -0.94, "+3/+1": 0.84, "+1/0": 1.82, "0/−1": 2.02}, "DD-PBE0": {"+4/+3": -0.47, "+3/+1": 1.3, "+1/0": 2.28, "0/−1": 2.49}}, "methods_agree_on": {"the_stablest_charge": false, "the_sign_from_its_crystal": true, "the_sign_from_the_free_atom": true}, "by_charge": {"−1": {"mean_from_its_crystal_eV": {"r²SCAN": 1.4, "r²SCAN+rVV10": 1.25, "PBEsol": 1.59}, "mean_from_the_free_atom_eV": {"r²SCAN": -1.14, "r²SCAN+rVV10": -1.54, "PBEsol": -1.51, "HSE06": -0.88, "DD-PBE0": -0.88}, "r²SCAN_lowest_sites": {"cell 1": {"from_its_crystal_eV": 1.5, "charge_correction_in_that_eV": 0.37, "film's_bonds_changed": {"broken": {"Si–N": 7, "Si–C": 1, "B–N": 2, "B–C": 3, "N–H": 1}, "made": {"Si–N": 6, "Si–C": 1, "B–C": 3, "B–N": 2, "N–H": 1}}, "neighbours_Å": "N 2.27, B 2.47, Si 2.57", "guest's_Bader_charge_e": 0.18, "cell's_moment_μB": 0, "highest_filled_level": {"over_the_film's_valence_edge_eV": 1.7, "share_on_the_guest": 0.43}, "atoms_within_3.6_Å_of_the_guest_xyz": "N 1.83 -0.68 -1.16; B -2.08 -1.24 -0.45; Si 0.98 -1.96 1.35; N 2.46 -1.00 1.47; Si 3.08 -0.43 -0.03; N -2.12 -1.36 -1.97; N -2.04 -2.49 0.35; B -2.76 0.18 1.81; C -3.29 -0.31 0.33; B -2.00 -0.10 -2.72; H -1.28 -3.15 0.20"}, "cell 2": {"charge_correction_in_that_eV": 0.18, "film's_bonds_changed": {"broken": {"Si–N": 3, "B–C": 1, "B–N": 1}, "made": {"Si–N": 1, "B–N": 4}}, "neighbours_Å": "N 2.16, B 2.30, N 2.55, Si 2.60", "guest's_Bader_charge_e": 0.4, "cell's_moment_μB": 0, "highest_filled_level": {"over_the_film's_valence_edge_eV": 1.6, "share_on_the_guest": 0.36}}, "cell 3": {"from_its_crystal_eV": 1.27, "charge_correction_in_that_eV": 0.17, "film's_bonds_changed": {"broken": {"Si–N": 3, "B–N": 1}, "made": {"Si–N": 2, "B–N": 1}}, "neighbours_Å": "N 2.08, B 2.25", "guest's_Bader_charge_e": 0.52, "cell's_moment_μB": 0.0, "guest's_Hirshfeld_moment_μB": 0.67, "lowest_empty_level": {"over_the_film's_valence_edge_eV": 2.37, "share_on_the_guest": 0.47}}}}, "0": {"mean_from_its_crystal_eV": {"r²SCAN": 1.03, "r²SCAN+rVV10": 0.87, "PBEsol": 1.41}, "mean_from_the_free_atom_eV": {"r²SCAN": -1.51, "r²SCAN+rVV10": -1.92, "PBEsol": -1.69, "HSE06": -1.24, "DD-PBE0": -1.25}, "r²SCAN_lowest_sites": {"cell 1": {"from_its_crystal_eV": 0.93, "film's_bonds_changed": {"broken": {"Si–N": 7, "Si–C": 1, "B–N": 2, "B–C": 3, "N–H": 1}, "made": {"Si–N": 7, "Si–C": 1, "B–C": 3, "B–N": 2, "N–H": 1}}, "neighbours_Å": "N 2.14, Si 2.63", "guest's_Bader_charge_e": 0.46, "cell's_moment_μB": 1.0, "guest's_Hirshfeld_moment_μB": 0.68, "highest_filled_level": {"over_the_film's_valence_edge_eV": 0.76, "share_on_the_guest": 0.56}, "lowest_empty_level": {"over_the_film's_valence_edge_eV": 2.18, "share_on_the_guest": 0.56}}, "cell 2": {"film's_bonds_changed": {"broken": {"Si–N": 5, "B–C": 1, "B–N": 2}, "made": {"Si–N": 4, "B–N": 3}}, "neighbours_Å": "N 2.10, Si 2.55", "guest's_Bader_charge_e": 0.53, "cell's_moment_μB": 1.0, "guest's_Hirshfeld_moment_μB": 0.73, "lowest_empty_level": {"over_the_film's_valence_edge_eV": 1.54, "share_on_the_guest": 0.64}, "atoms_within_3.6_Å_of_the_guest_xyz": "N 0.94 -0.46 1.82; Si -1.99 -1.25 1.00; H 2.33 -1.52 0.49; Si 0.81 0.90 2.83; H -2.80 -0.82 -1.14; N -2.90 -1.57 -0.47; N 2.60 -2.20 -0.21; N 0.54 1.94 -2.81; N -0.77 1.59 2.99; N -1.36 -2.70 1.73; Si 1.24 -1.96 2.67; N 2.29 -0.33 -2.75"}, "cell 3": {"from_its_crystal_eV": 0.93, "film's_bonds_changed": {"broken": {"Si–N": 1, "N–H": 1}, "made": {"Si–H": 1}}, "neighbours_Å": "N 2.10, N 2.25", "guest's_Bader_charge_e": 1.17, "cell's_moment_μB": 1.0, "guest's_Hirshfeld_moment_μB": 0.67, "highest_filled_level": {"over_the_film's_valence_edge_eV": 0.26, "share_on_the_guest": 0.49}, "lowest_empty_level": {"over_the_film's_valence_edge_eV": 1.7, "share_on_the_guest": 0.55}}}}, "+1": {"mean_from_its_crystal_eV": {"r²SCAN+rVV10": 1.01}, "mean_from_the_free_atom_eV": {"r²SCAN+rVV10": -1.78}, "r²SCAN_lowest_sites": {"cell 1": {"charge_correction_in_that_eV": 0.17, "film's_bonds_changed": {"broken": {"Si–N": 1, "B–C": 1}, "made": {"Si–N": 1, "C–N": 1}}, "neighbours_Å": "C 2.16, B 2.17, Si 2.50, Si 2.52", "guest's_Bader_charge_e": -0.02, "cell's_moment_μB": 0}, "cell 2": {"charge_correction_in_that_eV": 0.17, "film's_bonds_changed": {"broken": {"B–N": 1, "B–C": 1}, "made": {"B–N": 1}}, "neighbours_Å": "N 2.12, C 2.20, B 2.28", "guest's_Bader_charge_e": 0.98, "cell's_moment_μB": 0, "highest_filled_level": {"over_the_film's_valence_edge_eV": -0.34, "share_on_the_guest": 0.21}}, "cell 3": {"from_its_crystal_eV": 1.64, "charge_correction_in_that_eV": 0.24, "film's_bonds_changed": {"broken": {"N–H": 1}}, "neighbours_Å": "H 1.71, N 2.09, N 2.22", "guest's_Bader_charge_e": 1.49, "cell's_moment_μB": 0, "atoms_within_3.6_Å_of_the_guest_xyz": "H 0.66 -1.54 -0.32; N 1.86 0.59 0.75; N -0.93 -0.56 1.94; H -0.42 -1.40 2.24; N -2.11 -1.71 -0.21; B -2.33 -1.12 1.32; N 0.08 2.05 2.33; Si 1.73 2.00 1.69; N -2.13 1.74 -1.75; Si 3.30 -0.26 0.41; Si -0.57 0.76 3.22; B -1.50 -2.96 -0.56; Si -3.25 1.27 -0.47; C -3.42 0.01 0.85"}}}, "+2": {"mean_from_its_crystal_eV": {"r²SCAN": 2.35, "r²SCAN+rVV10": 2.18, "PBEsol": 2.14}, "mean_from_the_free_atom_eV": {"r²SCAN": -0.19, "r²SCAN+rVV10": -0.61, "PBEsol": -0.96, "HSE06": -0.44, "DD-PBE0": -0.47}, "r²SCAN_lowest_sites": {"cell 1": {"from_its_crystal_eV": 1.91, "charge_correction_in_that_eV": 0.73, "film's_bonds_changed": {"broken": {"Si–N": 2, "B–C": 1}, "made": {"Si–N": 1, "B–N": 2, "C–N": 1}}, "neighbours_Å": "C 2.17, Si 2.47, Si 2.58, B 2.67", "guest's_Bader_charge_e": 0.25, "cell's_moment_μB": 1.0, "guest's_Hirshfeld_moment_μB": 0.41}, "cell 2": {"charge_correction_in_that_eV": 0.99, "film's_bonds_changed": {"broken": {"Si–N": 3, "B–C": 1, "B–N": 2, "N–H": 1}, "made": {"Si–N": 2, "Si–B": 1, "B–N": 3, "N–H": 1}}, "neighbours_Å": "N 2.10, N 2.15, N 2.38", "guest's_Bader_charge_e": 1.63, "cell's_moment_μB": 1.0}, "cell 3": {"from_its_crystal_eV": 2.49, "charge_correction_in_that_eV": 0.77, "film's_bonds_changed": {"broken": {"Si–N": 3, "B–N": 1}, "made": {"Si–N": 2}}, "neighbours_Å": "N 2.05, N 2.06, B 2.64", "guest's_Bader_charge_e": 1.27, "cell's_moment_μB": 1.0, "guest's_Hirshfeld_moment_μB": 0.46, "lowest_empty_level": {"over_the_film's_valence_edge_eV": 0.33, "share_on_the_guest": 0.35}}}}, "+4": {"mean_from_its_crystal_eV": {"r²SCAN": 6.02, "r²SCAN+rVV10": 5.81, "PBEsol": 5.26}, "mean_from_the_free_atom_eV": {"r²SCAN": 3.48, "r²SCAN+rVV10": 3.02, "PBEsol": 2.16, "HSE06": 2.84, "DD-PBE0": 2.8}, "r²SCAN_lowest_sites": {"cell 1": {"from_its_crystal_eV": 6.67, "charge_correction_in_that_eV": 3.21, "film's_bonds_changed": {"broken": {"Si–N": 2, "B–C": 1}, "made": {"Si–N": 1, "B–N": 1, "C–N": 1}}, "neighbours_Å": "N 2.08, C 2.20, N 2.59, Si 2.59, Si 2.83", "guest's_Bader_charge_e": 0.97, "cell's_moment_μB": 1.0, "guest's_Hirshfeld_moment_μB": 0.35, "lowest_empty_level": {"over_the_film's_valence_edge_eV": -1.11, "share_on_the_guest": 0.29}}, "cell 2": {"charge_correction_in_that_eV": 3.22, "film's_bonds_changed": {"broken": {"B–C": 1, "B–N": 1}, "made": {"B–N": 2, "C–N": 1}}, "neighbours_Å": "N 2.26, N 2.42, N 2.51", "guest's_Bader_charge_e": 1.22, "cell's_moment_μB": 1.0, "guest's_Hirshfeld_moment_μB": 0.58, "highest_filled_level": {"over_the_film's_valence_edge_eV": -1.7, "share_on_the_guest": 0.47}, "lowest_empty_level": {"over_the_film's_valence_edge_eV": -0.43, "share_on_the_guest": 0.48}}, "cell 3": {"from_its_crystal_eV": 5.78, "charge_correction_in_that_eV": 3.09, "film's_bonds_changed": {"broken": {"Si–N": 3, "B–C": 1}, "made": {"Si–N": 2, "B–N": 2, "C–N": 1}}, "neighbours_Å": "N 2.04, N 2.08, B 2.67", "guest's_Bader_charge_e": 1.28, "cell's_moment_μB": 1.0, "guest's_Hirshfeld_moment_μB": 0.45, "highest_filled_level": {"over_the_film's_valence_edge_eV": -1.54, "share_on_the_guest": 0.31}, "lowest_empty_level": {"over_the_film's_valence_edge_eV": -0.51, "share_on_the_guest": 0.35}}}}}, "doubts": ["Some of these results are doubtful; see the notes after them."], "notes_on_the_results": {"doubts": ["At charge −1 in cell 1, the guest binds to or undoes a flaw of the cell's own (N with 4 bonds, Si with 3 bonds, Si with 5 bonds), which may hold some of the charge, and may be rarer in a real film.", "At charge −1 in cell 1, the film ends 0.98 eV lower in r²SCAN once the guest is taken out again, and that gain isn't counted.", "At charge −1 in cell 2, the guest binds to or undoes a flaw of the cell's own (N with 2 bonds), which may hold some of the charge, and may be rarer in a real film.", "At charge −1 in cell 2, a site that was lower only by the film's own settling was passed over.", "At charge −1 in cell 2, the film ends 1.27 eV lower in r²SCAN once the guest is taken out again, and that gain isn't counted.", "At charge −1 in cell 3, in r²SCAN, r²SCAN+rVV10, PBEsol, HSE06 and DD-PBE0, much of the spin lies in the film, away from the guest.", "At charge −1 in cell 3, the state in r²SCAN, r²SCAN+rVV10, PBEsol, HSE06 and DD-PBE0 has a moment of about 0 μB, but the structure was found with 2.", "At charge −1 in cell 3, the program questions the state or energy in r²SCAN, r²SCAN+rVV10 and PBEsol (cancelled_moments).", "At charge −1 in cell 3, the guest binds to or undoes a flaw of the cell's own (N with 4 bonds), which may hold some of the charge, and may be rarer in a real film.", "At charge −1, the cells' sites rank quite differently in PBEsol than in r²SCAN, so the mean there is probably too high, and its levels unsure.", "At charge 0 in cell 1, the guest binds to or undoes a flaw of the cell's own (N with 4 bonds, Si with 3 bonds, Si with 5 bonds), which may hold some of the charge, and may be rarer in a real film.", "At charge 0 in cell 1, the film ends 0.98 eV lower in r²SCAN once the guest is taken out again, and that gain isn't counted.", "At charge 0 in cell 2, the guest binds to or undoes a flaw of the cell's own (N with 2 bonds, N with 4 bonds), which may hold some of the charge, and may be rarer in a real film.", "At charge 0 in cell 2, the film ends 2.58 eV lower in r²SCAN once the guest is taken out again, and that gain isn't counted.", "At charge 0 in cell 3, the guest binds to or undoes a flaw of the cell's own (N with 4 bonds), which may hold some of the charge, and may be rarer in a real film.", "At charge 0 in cell 3, the charge may only just stay at the guest, as it didn't in the search's first look, which can have been at another site.", "At charge +1 in cell 1, the guest binds to or undoes a flaw of the cell's own (C with 3 bonds, Si with 3 bonds), which may hold some of the charge, and may be rarer in a real film.", "At charge +1 in cell 1, a site that was lower only by the film's own settling was passed over.", "At charge +1 in cell 2, a site that was lower only by the film's own settling was passed over.", "At charge +2 in cell 1, the guest binds to or undoes a flaw of the cell's own (B with 2 bonds, C with 3 bonds, N with 4 bonds, Si with 3 bonds, Si with 5 bonds), which may hold some of the charge, and may be rarer in a real film.", "At charge +2 in cell 2, in PBEsol, a hole lies in the film, or in a new bond between its anions.", "At charge +2 in cell 2, in r²SCAN, r²SCAN+rVV10, HSE06 and DD-PBE0, much of the spin lies in the film, away from the guest.", "At charge +2 in cell 2, the guest binds to or undoes a flaw of the cell's own (N with 2 bonds), which may hold some of the charge, and may be rarer in a real film.", "At charge +2 in cell 2, the film ends 1.93 eV lower in r²SCAN once the guest is taken out again, and that gain isn't counted.", "At charge +2 in cell 3, the guest binds to or undoes a flaw of the cell's own (B with 4 bonds, N with 4 bonds), which may hold some of the charge, and may be rarer in a real film.", "At charge +2, the cells' sites rank quite differently in PBEsol than in r²SCAN, so the mean there is probably too high, and its levels unsure.", "At charge +3 in cell 1, the guest binds to or undoes a flaw of the cell's own (B with 2 bonds, C with 3 bonds, Si with 3 bonds), which may hold some of the charge, and may be rarer in a real film.", "At charge +3 in cell 1, a site that was lower only by the film's own settling was passed over.", "At charge +3 in cell 2, the guest binds to or undoes a flaw of the cell's own (N with 2 bonds), which may hold some of the charge, and may be rarer in a real film.", "At charge +4 in cell 1, the guest binds to or undoes a flaw of the cell's own (C with 3 bonds, Si with 3 bonds, Si with 5 bonds), which may hold some of the charge, and may be rarer in a real film.", "At charge +4 in cell 2, the guest binds to or undoes a flaw of the cell's own (N with 2 bonds), which may hold some of the charge, and may be rarer in a real film.", "At charge +4 in cell 2, the film ends 0.24 eV lower in r²SCAN once the guest is taken out again, and that gain isn't counted.", "At charge +4 in cell 3, the guest binds to or undoes a flaw of the cell's own (N with 4 bonds), which may hold some of the charge, and may be rarer in a real film.", "At charge +4, the cells' sites rank quite differently in PBEsol than in r²SCAN, so the mean there is probably too high, and its levels unsure."]}, "run_times": ["the guest's starting places, by geometry alone, 3 runs: 26 to 28 s each on 4 vCPUs (Intel Xeon).", "relaxations with a learned potential, and not DFT, 36 runs (125 atoms): 4 to 31 s each on one shared H100.", "relaxations at each charge, in r²SCAN at the searches' cutoff, in our DFT code, 3 runs (125 atoms): 2,324 to 11,149 s each on 8 vCPUs (AMD EPYC, Intel Xeon).", "relaxations at each charge, in r²SCAN at the searches' cutoff, in our DFT code, 21 runs (125 atoms): 33 to 2,918 s each on 4 vCPUs (AMD EPYC 9755, Intel Xeon).", "single points in r²SCAN, then r²SCAN+rVV10, then PBEsol, with the search for lower states, in our DFT code, 21 runs (124 to 125 atoms): 41 to 450 s each on 8 vCPUs (AMD EPYC, AMD EPYC 9755, Intel Xeon).", "single points in HSE06, then DD-PBE0, with the search for lower states, in our DFT code, 3 runs (124 atoms): 13 to 15 s each on one H200.", "relaxations of the film with the guest taken out, in r²SCAN at the searches' cutoff, in our DFT code, 14 runs (124 atoms): 55 to 895 s each on 4 vCPUs (AMD EPYC, AMD EPYC 9755).", "single points in r²SCAN, with the search for lower states, in our DFT code, 14 runs (124 atoms): 49 to 496 s each on 8 vCPUs (AMD EPYC 9755).", "single points in HSE06, then DD-PBE0, with the search for lower states, in our DFT code, 18 runs (125 atoms): 16 to 36 s each on one H100.", "the free atom in r²SCAN, in our DFT code (1 atoms): 38 s on 8 vCPUs (AMD EPYC).", "the free atom in r²SCAN+rVV10, in our DFT code (1 atoms): 64 s on 8 vCPUs (AMD EPYC).", "the free atom in PBEsol, in our DFT code (1 atoms): 25 s on 8 vCPUs (AMD EPYC).", "the free atom in HSE06, in our DFT code (1 atoms): 30 s on 8 vCPUs (AMD EPYC).", "the free atom in DD-PBE0, in our DFT code (1 atoms): 90 s on 8 vCPUs (Intel Xeon).", "the guest's own crystal, relaxed in r²SCAN, in our DFT code (2 atoms): 23 s on 8 vCPUs (AMD EPYC).", "the guest's own crystal, relaxed in r²SCAN+rVV10, in our DFT code (2 atoms): 21 s on 8 vCPUs (AMD EPYC).", "the guest's own crystal, relaxed in PBEsol, in our DFT code (2 atoms): 15 s on 8 vCPUs (AMD EPYC)."]}